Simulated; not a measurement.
{"what": "The least recoil energy that knocks ZnF off a surface, as in sputtering and in the ion step of plasma atomic layer etching", "surface": "bare wurtzite ZnO(10-10), then modified (O replaced by 2 F: 1 in the cell, or 0.7 per nm²)", "kick": "It's given to the group ZnF, led by its Zn, with ligands that it shared with its neighbours, along the outward normal. All its atoms get the same velocity, whereas a real collision usually hits one. Of a recoil of the Zn alone, only 77% would be the motion of the group as a whole, so its threshold could be quite different.", "series": "Other records change the material, its ending, the modifier, its coverage, the kicked atoms or the angle.", "method": "Born–Oppenheimer molecular dynamics in plane-wave PAW DFT, with r²SCAN in VASP, a cutoff of 400 eV and no dipole correction. It has Γ alone, Gaussian smearing of 0.08 eV, whose free energy it follows, and the PAW files F, O and Zn.", "search": "The kicked atoms are given one common velocity, and the rest start still, at 0 K. Velocity Verlet moves them on VASP's forces, with no thermostat and a time step that keeps each move under about 0.1 Å. As bonds stretch, the electrons are solved again from spin-polarised starts, and a lower state is taken. A trial near the threshold then goes back to about where that state became the lower. The energy that it still gains is added to the outward motion of the kicked atoms and their ligands. A trial ends once the leading atom has turned back, or has come clear, with whatever it carries, by 2.5 Å more than the covalent radii's sum and at least 4 Å, or by 0.8 Å less once it's over the whole slab and pulled by under 0.2 eV/Å. One that does neither in 1.6 ps or 700 steps, or that nears the slab's next image, counts as not leaving. One that is clear counts as leaving if it has energy to spare. That is its kinetic energy along the normal, less the binding that remains and the numerical drift of the total energy, of which a hot molecule, or one with atoms that weren't kicked, is charged only its rise's share. The binding comes from the slab and the fragment calculated apart, each neutral and as it stands. Kicks are tried until one that takes it off and one that doesn't lie within 6%. That assumes that a stronger kick never does less, which can fail where the atom runs into others or can take them with it. Where that seemed likely, a weaker kick was tried too.", "limits": "This is one site and one direction, and counts only the first flight. What leaves is taken to be neutral, and the electrons stay in their lowest state that was found. Their total spin is free to change, which a real flight may be too quick for, and would then cost more. There are no vibrations, which would spread the threshold, and no spin–orbit coupling, which would lower it for a heavy open-shell atom. It isn't the ion energy at which sputtering begins, since an ion passes on only part of its energy, and that has to be turned outwards.", "check_against_measurements": "Three thresholds in r²SCAN were checked against electron-beam damage. A threshold's largest part is the energy to free an atom, which was checked by 24 elements' cohesive energies, without zero-point or spin–orbit terms. In r²SCAN those are a mean of 0.36 eV (6%) off, and the differences between elements 0.51 eV (25%), of which 94% have the right sign. The three thresholds meet the marks that were set beforehand, and those differences miss theirs, of 20%. Neither check has a surface of this sort, so it's unchecked.", "slab": "Zn₆₄F₂O₆₃, over 134 Å². The slab was cut from the bulk crystal, with 4 bilayers, of which the lowest 2 are held. Its back is bare and relaxed. The modified layer is the lowest, in r²SCAN+rVV10 in our DFT code, of those that learned potentials proposed after 6,170 trial structures. A plasma leaves a layer that is less ordered, and often thicker. Its lattice is r²SCAN+rVV10's, from our DFT code. Its free atoms were relaxed in r²SCAN in VASP, to a largest force of 0.03 eV/Å.", "threshold_in_r²SCAN": {"eV": 7.9, "between_eV": [7.881, 8.314], "found": "where the spare energy vanishes, by interpolation", "the_Zn_leaves_just_above_it_as": "ZnF", "ratio_to_the_frozen_removal_energy": 1.26}, "the_kicked_atoms": {"about": "In r²SCAN, before the kick. Bonds are judged by distance, up to 1.25 times the covalent radii's sum, but none is counted between a compound's cations, and only one for an H on a non-metal. Bader's charges scatter by about 0.1 e between like atoms.", "kicked_mass_Da": 84.4, "depth_of_the_Zn_under_the_highest_atom_Å": 1.36, "bonds_to_the_rest_Å": {"Zn–O": [1.93, 1.96], "Zn–F": [2.1], "F–Zn": [2.08]}, "bonds_within_the_group_Å": {"Zn–F": [1.91]}, "Bader_charges_e": {"the_kicked_Zn": 1.36, "the_whole_group": 0.62, "mean_of_the_atoms_that_hold_it": {"F": -0.78, "O": -1.26, "Zn": 1.32}}, "the_slab's_gap_on_these_k_points_eV": 1.26}, "frozen_removal_energy": {"about": "The energy to take the kicked atoms far away with every atom frozen, theirs and the slab's, as single points on the r²SCAN structure. The slab and the free atoms are each neutral, and each the lowest that a few starting spins led to. The other methods start from r²SCAN's electronic states, and only rVV10 has long-range dispersion. Nothing relaxes, so it's more than a desorption energy.", "eV": {"r²SCAN": 6.26, "r²SCAN+rVV10": 6.52, "PBEsol": 5.92, "RPBE": 4.49, "HSE06": 6.48}, "the_methods": "agree that it costs energy", "spread_eV": 2.03, "spread_%_of_r²SCAN's": 32.5, "moments_in_r²SCAN_μB": {"free ZnF": 1, "the slab that is left": 0.93}}, "trials_in_r²SCAN": [{"kick_eV": 7.881, "outcome": "ZnF comes clear, but would fall back", "after_fs": 139, "steps_calculated": 55, "highest_rise_of_the_group's_centre_Å": 2.89, "kinetic_energy_along_the_normal_eV": 0.3, "binding_that_remains_eV": 0.24, "spare_eV": -0.02, "gained_by_changes_of_spin_state_eV": 0.03, "drift_of_the_total_energy_%_of_the_kick": 1.6}, {"kick_eV": 8.314, "outcome": "ZnF leaves", "after_fs": 125, "steps_calculated": 53, "highest_rise_of_the_group's_centre_Å": 3.02, "kinetic_energy_along_the_normal_eV": 0.73, "binding_that_remains_eV": 0.18, "spare_eV": 0.48, "gained_by_changes_of_spin_state_eV": 0.03, "drift_of_the_total_energy_%_of_the_kick": 1.4}, {"kick_eV": 9.067, "outcome": "ZnF leaves", "after_fs": 102, "steps_calculated": 41, "highest_rise_of_the_group's_centre_Å": 3.0, "kinetic_energy_along_the_normal_eV": 1.55, "binding_that_remains_eV": 0.17, "spare_eV": 1.29, "gained_by_changes_of_spin_state_eV": 0.02, "drift_of_the_total_energy_%_of_the_kick": 1.2}], "the_slowest_flight_that_left": {"about": "In r²SCAN, after the kick of 8.314 eV. The rise, the kinetic energy and the pull are along the normal, for the centre of mass of the kicked atoms with any ligands that hung on them, less any that have broken away. Their moment is that within the PAW spheres, which hold only part of it.", "columns": ["fs", "rise_Å", "kinetic_energy_eV", "the_cell's_potential_energy_eV", "pull_back_eV_per_Å", "moment_μB"], "rows": [[13.54, 0.57, 7.13, 1.11, 3.33, 0.0], [24.92, 1.01, 5.55, 2.39, 3.72, 0.0], [40.88, 1.52, 3.71, 4.08, 3.4, 0.0], [62.09, 2.06, 2.01, 5.5, 2.91, 0.0], [88.87, 2.53, 0.97, 5.93, 1.37, 0.21], [124.86, 3.02, 0.73, 6.07, 0.19, 0.44]], "hardest_pull_eV_per_Å": 3.76, "at_a_rise_of_Å": 0.84, "as_ZnF_comes_clear": {"angle_from_the_normal_deg": 14, "kinetic_energy_of_its_sideways_motion_eV": 0.04, "kinetic_energy_of_its_rotation_and_vibration_eV": 0.29, "kinetic_energy_of_the_slab_eV": 1.3, "largest_move_of_an_atom_of_the_slab_Å": 0.82}}, "tests_of_the_method": {"The frozen removal energy in r²SCAN on a shifted 2×2 mesh": {"eV": 6.36, "difference_eV": 0.09, "difference_%": 1.5}, "The frozen removal energy in r²SCAN with harder or semicore PAW files at 600 eV": {"eV": 6.27, "difference_eV": 0.01, "difference_%": 0.2}}, "structure": {"about": "In Å, with atoms counted from 0.", "cell": [[12.903, 0.0, 0.0], [0.0, 10.392, 0.0], [0.0, 0.0, 24.7]], "symbols": ["Zn", "Zn", "Zn", "Zn", "Zn", "Zn", "Zn", "Zn", "O", "O", "O", "O", "O", "O", "O", "O", "Zn", "Zn", "Zn", "Zn", "Zn", "Zn", "Zn", "Zn", "O", "O", "O", "O", "O", "O", "O", "O", "Zn", "Zn", "Zn", "Zn", "Zn", "Zn", "Zn", "Zn", "O", "O", "O", "O", "O", "O", "O", "O", "Zn", "Zn", "Zn", "Zn", "Zn", "Zn", "Zn", "Zn", "O", "O", "O", "O", "O", "O", "O", "O", "Zn", "Zn", "Zn", "Zn", "Zn", "Zn", "Zn", "Zn", "O", "O", "O", "O", "O", "O", "O", "O", "Zn", "Zn", "Zn", "Zn", "Zn", "Zn", "Zn", "Zn", "O", "O", "O", "O", "O", "O", "O", "O", "Zn", "Zn", "Zn", "Zn", "Zn", "Zn", "Zn", "Zn", "O", "O", "O", "O", "O", "O", "O", "Zn", "Zn", "Zn", "Zn", "Zn", "Zn", "Zn", "Zn", "O", "O", "O", "O", "O", "O", "O", "O", "F", "F"], "positions": [[1.607, 5.359, 2.344], [1.607, 0.163, 2.344], [4.833, 5.359, 2.344], [4.833, 0.163, 2.344], [8.059, 5.359, 2.344], [8.059, 0.163, 2.344], [11.284, 5.359, 2.344], [11.284, 0.163, 2.344], [1.611, 1.972, 2.0], [1.611, 7.168, 2.0], [4.837, 1.972, 2.0], [4.837, 7.168, 2.0], [8.062, 1.972, 2.0], [8.062, 7.168, 2.0], [11.288, 1.972, 2.0], [11.288, 7.168, 2.0], [12.901, 2.578, 2.815], [12.901, 7.774, 2.815], [3.224, 2.578, 2.815], [3.224, 7.774, 2.815], [6.45, 2.578, 2.815], [6.45, 7.774, 2.815], [9.676, 2.578, 2.815], [9.676, 7.774, 2.815], [12.897, 4.541, 2.964], [12.897, 9.737, 2.964], [3.22, 4.541, 2.964], [3.22, 9.737, 2.964], [6.446, 4.541, 2.964], [6.446, 9.737, 2.964], [9.672, 4.541, 2.964], [9.672, 9.737, 2.964], [-0.001, 5.179, 4.878], [-0.001, 10.376, 4.878], [3.225, 5.179, 4.878], [3.225, 10.376, 4.878], [6.45, 5.179, 4.878], [6.45, 10.376, 4.878], [9.676, 5.179, 4.878], [9.676, 10.376, 4.878], [0.003, 1.941, 4.765], [0.003, 7.137, 4.765], [3.228, 1.941, 4.765], [3.228, 7.137, 4.765], [6.454, 1.941, 4.765], [6.454, 7.137, 4.765], [9.68, 1.941, 4.765], [9.68, 7.137, 4.765], [1.616, 2.556, 5.675], [1.616, 7.752, 5.675], [4.841, 2.556, 5.675], [4.841, 7.752, 5.675], [8.067, 2.556, 5.675], [8.067, 7.752, 5.675], [11.293, 2.556, 5.675], [11.293, 7.752, 5.675], [1.612, 4.53, 5.758], [1.612, 9.726, 5.758], [4.838, 4.53, 5.758], [4.838, 9.726, 5.758], [8.064, 4.53, 5.758], [8.064, 9.726, 5.758], [11.289, 4.53, 5.758], [11.289, 9.726, 5.758], [1.604, 5.13, 7.638], [1.611, 10.379, 7.641], [4.833, 5.178, 7.622], [4.85, 10.353, 7.653], [8.105, 5.134, 7.641], [8.073, 10.331, 7.66], [11.287, 5.119, 7.668], [11.281, 10.368, 7.656], [1.628, 1.963, 7.605], [1.617, 7.116, 7.572], [4.806, 1.929, 7.552], [4.831, 7.142, 7.571], [8.081, 1.911, 7.545], [8.074, 7.113, 7.574], [11.257, 1.953, 7.608], [11.29, 7.108, 7.572], [-0.013, 2.564, 8.497], [-0.003, 7.781, 8.454], [3.254, 2.568, 8.545], [3.221, 7.792, 8.456], [6.451, 2.569, 8.414], [6.459, 7.744, 8.477], [9.611, 2.532, 8.59], [9.683, 7.767, 8.486], [0.013, 4.529, 8.594], [0.004, 9.743, 8.571], [3.237, 4.538, 8.563], [3.22, 9.75, 8.573], [6.443, 4.544, 8.511], [6.454, 9.691, 8.551], [9.681, 4.503, 8.601], [9.686, 9.731, 8.606], [12.901, 5.136, 10.55], [-0.005, 10.357, 10.535], [3.111, 5.174, 10.424], [3.227, 10.385, 10.507], [6.561, 5.105, 10.387], [6.531, 10.376, 10.487], [9.672, 5.09, 10.574], [9.673, 10.365, 10.592], [-0.022, 1.939, 10.434], [12.922, 7.11, 10.381], [3.289, 1.993, 10.506], [6.462, 1.914, 10.217], [6.409, 7.064, 10.401], [9.549, 1.941, 10.535], [9.683, 7.069, 10.391], [1.606, 2.705, 11.095], [1.615, 7.945, 11.029], [4.959, 2.355, 11.401], [4.848, 8.002, 11.009], [7.858, 2.647, 11.412], [8.058, 7.853, 11.036], [11.211, 2.703, 11.07], [11.287, 7.905, 11.013], [1.63, 4.541, 11.402], [4.868, 9.818, 11.321], [8.067, 9.669, 11.366], [11.306, 4.527, 11.391], [11.301, 9.722, 11.37], [3.248, 7.12, 10.399], [8.042, 4.534, 11.381], [1.628, 9.765, 11.351], [4.824, 4.436, 11.184], [6.294, 2.392, 12.764]], "held_atoms": [0, 1, 2, 3, 4, 5, 6, 7, 8, 9, 10, 11, 12, 13, 14, 15, 16, 17, 18, 19, 20, 21, 22, 23, 24, 25, 26, 27, 28, 29, 30, 31, 32, 33, 34, 35, 36, 37, 38, 39, 40, 41, 42, 43, 44, 45, 46, 47, 48, 49, 50, 51, 52, 53, 54, 55, 56, 57, 58, 59, 60, 61, 62, 63], "kicked_atoms": [113, 128], "direction_of_the_kick": [0, 0, 1], "moves_of_over_0.2_Å_by_the_end_of_the_trial_at_8.314_eV": {"Zn 82": [0.1, -0.09, 0.3], "Zn 84": [-0.12, -0.1, 0.47], "Zn 98": [0.17, -0.15, 0.19], "Zn 99": [0.12, 0.12, 0.25], "Zn 100": [-0.15, -0.09, 0.23], "Zn 101": [-0.21, 0.11, 0.24], "O 107": [0.03, 0.0, 0.53], "Zn 113": [0.06, -0.03, 2.91], "Zn 115": [0.27, 0.12, -0.33], "O 120": [-0.02, -0.19, 0.22], "F 127": [0.03, 0.6, 0.56], "F 128": [-1.37, -0.03, 3.41]}}, "run_times": ["r²SCAN relaxation in VASP (129 atoms): 1,247 s on 32 vCPUs (AMD EPYC).", "single point in VASP (r²SCAN), 9 runs (127 to 129 atoms): 66 to 1,619 s each on 32 vCPUs (AMD EPYC, Intel Xeon).", "single points of a free atom or molecule in VASP, in several spin states (r²SCAN), 5 runs (2 atoms): 61 to 112 s each on 16 vCPUs (AMD EPYC, Intel Xeon).", "a leg of a r²SCAN trajectory in VASP, 9 runs (129 atoms): 2,512 to 7,281 s each on 32 vCPUs (AMD EPYC).", "single points in VASP (r²SCAN, r²SCAN+rVV10, PBEsol, RPBE), 2 runs (127 to 129 atoms): 241 to 577 s each on 32 vCPUs (AMD EPYC, Intel Xeon).", "single points of a free atom or molecule in VASP, in several spin states (r²SCAN, r²SCAN+rVV10, PBEsol, RPBE) (2 atoms): 145 s on 16 vCPUs (AMD EPYC).", "r²SCAN single point in VASP, with Bader's charges by critic2 (129 atoms): 238 s on 32 vCPUs (AMD EPYC).", "single points in VASP (r²SCAN, HSE06), 2 runs (127 to 129 atoms): 1,288 to 6,492 s each on 32 vCPUs (AMD EPYC).", "single points of a free atom or molecule in VASP, in several spin states (r²SCAN, HSE06) (2 atoms): 79 s on 16 vCPUs (AMD EPYC)."]}